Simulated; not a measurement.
{"reaction": "[TaO(OH)₃(H₂O)₂] + NH₂OH ⇌ [Ta(NH₂O)(OH)₄(H₂O)] + H₂O", "what": "Exchange of hydroxide, oxide or water for NH₂OH, to give Ta(V) with 1 × hydroxylamine, at a net charge of 0", "ligand": {"name": "hydroxylamine", "as_a_neutral_molecule": "NH₂OH", "SMILES_without_its_movable_protons,_and_with_its_donors_numbered": "[NH2:1][O-:2]"}, "about": "An equilibrium in water at 25 °C and infinite dilution, of the sort that decides what wet etches, cleans and polishes dissolve and keep in solution. A complex here has one central atom, and is given in its lowest form found, with whatever number of bound waters that has. Ions and ligands are crossed to fill series, so many of these species would really precipitate, polymerise or react further, or form too slowly to be seen, and none of that is considered.", "series": ["Exchange of hydroxide, oxide or water for NH₂OH, to give M(V) with 1 × hydroxylamine, at a net charge of 0", "Exchange of hydroxide, oxide or water for L, with a charge of 0, to give Ta(V) with 1 × L, at a net charge of 0", "Exchange of hydroxide, oxide or water for NH₂OH, to give Ta(V) with n × hydroxylamine, at a net charge of 0", "Exchange of hydroxide, oxide or water for NH₂OH, to give Ta(V) with 1 × hydroxylamine, at a net charge of q"], "method": {"solvent": "There are two models of the water, both inside a continuum. The fuller one gives each solute 12 explicit outer waters, beyond any that are bound to its centre. The other has no outer waters. The continuum has no hydrogen bonds, and hydrates small or highly charged ions too weakly, so without outer waters a reaction that neutralises charge is often too favourable by many powers of ten.", "structures": "The learned potential OrbMol-v2, with a cheap continuum and corrections from DFT, searched the number of bound waters, the donors, the protons' places, the shape and the conformation. The lowest forms were then relaxed in B3LYP-D4 by PySCF, in C-PCM water with SMD's radii, with def2-SVP on H to F, def2-TZVP on heavier atoms (less the main groups' f functions), and diffuse functions on N, chalcogens and halogens. They were ranked by their free energy in ωB97M-V, the main method, less 8 kJ/mol for each bound water, which is our estimate of its gain from outer waters. The lowest was given outer waters, as were any close second and any likely form with one or two more bound waters, which may last only among outer ones. The lowest of those was then taken, by that method and the potential's vibrations, or by DFT's own where those were in doubt. It's used in every method. The model with no outer waters uses the form from which that cluster was begun, which needn't be its own lowest. Except under its clusters, a species is described below as it is with no outer waters.", "outer_waters": "The learned potential searched about 250 arrangements of the outer waters on that form, and B3LYP-D4 relaxed the whole of the likeliest cluster in which the solute keeps its protons and ligands. Its vibrations are from one-sided differences of DFT's forces, less the potential's estimate of their anharmonic error. A solute X has the chemical potential of X(H₂O)₁₂, less that of (H₂O)₁₂ at a twelfth of the liquid's concentration. One minimum so stands for the liquid's many arrangements. Bound waters may come off as it relaxes, which leaves more than 12 outer ones, and those further ones are subtracted at water's own chemical potential. The solute's conformation isn't searched again among the waters, so it may keep an inner hydrogen bond that they would really open. A free ligand, or an ion with only water's ligands, usually has the mean of two or three independent searches. Any CCSD(T) value with outer waters is ωB97M-V's, plus what CCSD(T) changes in the reaction without them, in which each proton is for this counted as H₃O⁺ less H₂O. There is none if a species has another form among the waters.", "free_energies": "All methods share the terms for nuclear motion: a rigid rotor with B3LYP-D4's unscaled harmonic vibrations, from differences of its forces, with Grimme's free-rotor entropy for modes under about 100 cm⁻¹. Small imaginary wavenumbers, which waters' nearly free turns often give, count as real. The terms include the spin's multiplicity and the symmetry number, which for a complex and its clusters is that of its donors on the nearest ideal polyhedron, halved if it's chiral and its ligand isn't. A linear complex has the whole molecule's, if that is larger. Other forms, conformers and orbital degeneracy aren't counted. Solutes are at 1 mol/L, and water is the pure liquid.", "stand_ins": "So it searched again, with a closed-shell element standing in for the centre, for the outer waters of [TaO(OH)₃(H₂O)₂], and for the outer waters of [Ta(NH₂O)(OH)₄(H₂O)]. DFT relaxed both results with the real element, and the second was taken if it was clearly lower or a new form.", "energies": "Final energies are single points by PySCF, in the def2-TZVPD basis with density fitting, in SMD's continuum of water at 25 °C, with SMD18's radii for Br and I and at least 2 Å for each metal. Elements past Kr have def2's scalar-relativistic core potentials, and there is no other relativity, no spin–orbit coupling and no counterpoise correction. The second continuum is C-PCM, with 1.2 times the van der Waals radii (1.32 Å for H, and at least 2.4 Å for metals) and no surface tensions. The values in a vacuum are on the same structures. There most ions with two or more negative charges don't bind their last electrons, which only the basis holds in. CCSD(T) is a composite estimate of its basis limit in a vacuum, with ωB97M-V's solvation energy added: Hartree–Fock in quadruple zeta, MP2's correlation extrapolated from triple and quadruple zeta (both by PySCF), and Psi4's DLPNO-CCSD(T) less its local MP2 in triple zeta, with its normal cut-offs, but for a tight one on pairs and looser ones on triples. The bases are jun-cc-pV(n+d)Z for H, B to F and Al to Cl, cc-pwCVnZ for the d block, and aug-cc-pwCVnZ less its highest diffuse shell for the heavier p block, with core potentials from Cu on. The d block's outer cores and the heavier p block's d shells are correlated, and other cores are frozen. On 14 small reactions of ours, the local approximation was 0.014 eV (0.6% of their mean size) from canonical CCSD(T) on average, and at most 0.04 eV (3%), and bound every complex a little too weakly. The local approximation can err more for a metal's oxo ions than for other species. On seven such reactions it was within 0.04 eV of canonical CCSD(T) for four, and off by 1.0, 2.2 and 2.3 powers of ten for the rest, the last being for HMnO₄'s pKa with no outer waters, which it puts at −2.0 against the canonical −4.3 (about 50% off).", "water": "With outer waters, a water molecule's chemical potential is the step from (H₂O)₁₂ to (H₂O)₁₃, by the means of about 16 searches of each. Without them, it's that of one molecule in the continuum, at 55.34 mol/L.", "properties": "Charges, spins and Wiberg's bond orders are of ωB97M-V's orbitals in SMD, in intrinsic atomic orbitals that are built on the free atoms' Hartree–Fock orbitals. The frontier levels are that calculation's too, where the lowest empty one is often a diffuse state, and the dipole is about the centre of mass.", "tests": "Of 464 species that were searched again with twice the starts, 13 came out over 14 kJ/mol lower with outer waters, which is 2.5 powers of ten in a constant, and 13 as much higher. The largest fall was 25 kJ/mol. Of 925 searches of outer waters on ions that had several, 1 ended over 25 kJ/mol above their middle one, or the lower of two. Such a stray is left out, but wouldn't be noticed in a complex with a ligand, which nearly always has only one. In 189 reactions with no outer waters, ωB97M-V/def2-QZVPPD was 2.9 kJ/mol from the main method on average (4.2% of their free energies' mean size). In 189 reactions with no outer waters, ωB97M-V by Psi4 was 0.9 kJ/mol from the main method on average (1.3% of their free energies' mean size).", "runs": "The runs below include those on rival forms, whose warnings needn't apply to the forms that are used."}, "results": [{"model": "with 12 outer waters", "equation": "[TaO(OH)₃(H₂O)₂] + NH₂OH ⇌ [Ta(NH₂O)(OH)₄(H₂O)] + H₂O", "known_error": "We found too few measured constants of this sort to check it. As a rough guide, this is the check of our binding constants. Against 553 binding constants that were measured, or follow from measured constants, ωB97M-V's values with 12 outer waters were 2.5 powers of ten off on average (50% of their mean size), with a mean error of +1.8.", "scatter": "Independent searches of one solute's outer waters scatter by about 6 kJ/mol, which here is a standard deviation of about 1.4 in the value.", "log₁₀ K of exchange": {"ωB97M-V": 4.8, "PBE0-D3(BJ)": 4.6, "r²SCAN-D4": 5.4}}, {"model": "with no outer waters", "equation": "[TaO(OH)₃(H₂O)₂] + NH₂OH ⇌ [Ta(NH₂O)(OH)₄(H₂O)] + H₂O", "known_error": "We found too few measured constants of this sort to check it. As a rough guide, this is the check of our binding constants. Against 553 binding constants that were measured, or follow from measured constants, ωB97M-V's values with no outer waters were 9.3 powers of ten off on average (185% of their mean size), with a mean error of +9.3.", "log₁₀ K of exchange": {"ωB97M-V": 6.2, "PBE0-D3(BJ)": 6.8, "r²SCAN-D4": 7.5, "LC-ωPBE-D3(BJ)": 7.1}, "in_another_continuum": {"ωB97M-V in C-PCM": 7.7}}], "free_energy's_parts_kJ_per_mol": {"ωB97M-V energy in a vacuum": -128.8, "ωB97M-V SMD solvation": 73.7, "B3LYP-D4 nuclear motion, with spin and symmetry": 19.5, "total with no outer waters": -35.6, "ωB97M-V change to the model with outer waters": 8.4, "total with 12 outer waters": -27.1}, "species": [{"species": "[TaO(OH)₃(H₂O)₂]", "spin": "singlet", "coordination_number": 6, "shape": "distorted octahedral", "opposite_each_other": ["H₂O and O", "H₂O and OH", "OH and OH"], "bonds_to_the_centre": [{"donor": "O", "B3LYP-D4_lengths_Å": [1.771], "ωB97M-V_bond_orders": [1.7]}, {"donor": "OH", "B3LYP-D4_lengths_Å": [1.96, 1.98, 1.981], "ωB97M-V_bond_orders": [0.83, 0.78, 0.77]}, {"donor": "H₂O", "B3LYP-D4_lengths_Å": [2.268, 2.445], "ωB97M-V_bond_orders": [0.3, 0.19]}], "ωB97M-V_charges_e": {"Ta": 1.89, "OH, on average": -0.46, "H₂O, on average": 0.16, "O": -0.81}, "most_positive_proton": {"on": "O", "ωB97M-V_charge_e": 0.441, "B3LYP-D4_bond_length_Å": 0.971}, "ωB97M-V_levels_eV": {"highest filled": -10.552, "lowest empty": 0.612}, "ωB97M-V_dipole_D": 18.75, "ωB97M-V_SMD_solvation_energy_kJ_per_mol": -246.6, "CCSD_T1_diagnostic": 0.0189, "B3LYP-D4_zero_point_energy_kJ_per_mol": 237.2, "symmetry_number": 1, "searched": {"relaxations by the learned potential": 264, "constitutions ranked by DFT": 14, "forms that DFT began to relax": 7}, "other_forms": [{"form": "[Ta(OH)₅(H₂O)]", "spin": "singlet", "shape": "octahedral", "donors": {"OH": 5, "H₂O": 1}, "free_energy_above_it_with_no_outer_waters_kJ_per_mol": {"ωB97M-V": -6.3, "PBE0-D3(BJ)": -4.6, "r²SCAN-D4": -7.1, "LC-ωPBE-D3(BJ)": -8.1}}, {"form": "[Ta(OH)₅]", "spin": "singlet", "shape": "trigonal bipyramidal", "donors": {"OH": 5}, "free_energy_above_it_with_no_outer_waters_kJ_per_mol": {"ωB97M-V": 4.1, "PBE0-D3(BJ)": -0.4, "r²SCAN-D4": 3.8, "LC-ωPBE-D3(BJ)": -0.5}}], "forms_compared_with_outer_waters": {"about": "Each is from its own search, and as DFT left it. Their free energies are by ωB97M-V and the learned potential's vibrations, and are unsure by about 10 kJ/mol. ", "forms": [{"form": "[TaO(OH)₃(H₂O)₂]", "spin": "singlet", "shape": "octahedral", "donors": {"OH": 3, "H₂O": 2, "O": 1}, "free_energy_kJ_per_mol": 0}, {"form": "[Ta(OH)₅(H₂O)]", "spin": "singlet", "shape": "octahedral", "donors": {"OH": 5, "H₂O": 1}, "free_energy_kJ_per_mol": 1}]}, "its_clusters_with_outer_waters": [{"hydrogen_bonds_given_to_the_outer_waters": 6, "hydrogen_bonds_taken_from_them": 4, "ωB97M-V_charge_on_them_e": 0.1, "B3LYP-D4_bonds_to_the_centre_Å": {"O": [1.796], "OH": [1.96, 1.962, 2.007], "H₂O": [2.196, 2.381]}, "ωB97M-V_chemical_potential_less_that_with_no_outer_waters_kJ_per_mol": -24.8}, {"hydrogen_bonds_given_to_the_outer_waters": 7, "hydrogen_bonds_taken_from_them": 6, "ωB97M-V_charge_on_them_e": 0.1, "B3LYP-D4_bonds_to_the_centre_Å": {"O": [1.787], "OH": [1.928, 1.988, 2.009], "H₂O": [2.242, 2.423]}, "ωB97M-V_chemical_potential_less_that_with_no_outer_waters_kJ_per_mol": -14.5}]}, {"species": "NH₂OH", "spin": "singlet", "the_ligands'_movable_protons_are_on": {"O on N": 1}, "most_positive_proton": {"on": "O", "ωB97M-V_charge_e": 0.421, "B3LYP-D4_bond_length_Å": 0.969}, "ωB97M-V_most_negative_donor's_charge_e": -0.55, "ωB97M-V_levels_eV": {"highest filled": -10.035, "lowest empty": 1.509}, "ωB97M-V_dipole_D": 0.78, "ωB97M-V_SMD_solvation_energy_kJ_per_mol": -21.9, "CCSD_T1_diagnostic": 0.0104, "B3LYP-D4_zero_point_energy_kJ_per_mol": 104.1, "symmetry_number": 1, "searched": {"relaxations by the learned potential": 132, "constitutions ranked by DFT": 2, "forms that DFT began to relax": 3}, "its_clusters_with_outer_waters": [{"hydrogen_bonds_given_to_the_outer_waters": 2, "hydrogen_bonds_taken_from_them": 2, "ωB97M-V_charge_on_them_e": -0.06, "ωB97M-V_chemical_potential_less_that_with_no_outer_waters_kJ_per_mol": 6.5}, {"hydrogen_bonds_given_to_the_outer_waters": 2, "hydrogen_bonds_taken_from_them": 2, "ωB97M-V_charge_on_them_e": -0.05, "ωB97M-V_chemical_potential_less_that_with_no_outer_waters_kJ_per_mol": 9.8}, {"hydrogen_bonds_given_to_the_outer_waters": 1, "hydrogen_bonds_taken_from_them": 2, "ωB97M-V_charge_on_them_e": -0.06, "ωB97M-V_chemical_potential_less_that_with_no_outer_waters_kJ_per_mol": 15.2}]}, {"species": "[Ta(NH₂O)(OH)₄(H₂O)]", "spin": "singlet", "coordination_number": 7, "shape": "distorted pentagonal bipyramidal", "opposite_each_other": ["H₂O and OH", "O on N of NH₂O and OH", "OH and OH", "OH and amine N of NH₂O"], "bonds_to_the_centre": [{"donor": "O on N of NH₂O", "B3LYP-D4_lengths_Å": [2.052], "ωB97M-V_bond_orders": [0.63]}, {"donor": "amine N of NH₂O", "B3LYP-D4_lengths_Å": [2.21], "ωB97M-V_bond_orders": [0.43]}, {"donor": "OH", "B3LYP-D4_lengths_Å": [1.957, 1.965, 1.979, 2.001], "ωB97M-V_bond_orders": [0.84, 0.82, 0.82, 0.74]}, {"donor": "H₂O", "B3LYP-D4_lengths_Å": [2.329], "ωB97M-V_bond_orders": [0.27]}], "ωB97M-V_charges_e": {"Ta": 1.91, "NH₂O": -0.27, "OH, on average": -0.45, "H₂O": 0.17}, "most_positive_proton": {"on": "O", "ωB97M-V_charge_e": 0.436, "B3LYP-D4_bond_length_Å": 0.972}, "ωB97M-V_levels_eV": {"highest filled": -10.208, "lowest empty": 0.728}, "ωB97M-V_dipole_D": 11.61, "ωB97M-V_SMD_solvation_energy_kJ_per_mol": -164.0, "CCSD_T1_diagnostic": 0.0177, "B3LYP-D4_zero_point_energy_kJ_per_mol": 283.6, "symmetry_number": 1, "searched": {"relaxations by the learned potential": 528, "constitutions ranked by DFT": 76, "forms that DFT began to relax": 13}, "other_forms": [{"form": "[Ta(NH₂OH)(OH)₅]", "spin": "singlet", "shape": "octahedral", "donors": {"O on N of NH₂OH": 1, "OH": 5}, "the_ligands'_movable_protons_are_on": {"amine N": 1}, "free_energy_above_it_with_no_outer_waters_kJ_per_mol": {"ωB97M-V": 12.3, "PBE0-D3(BJ)": 11.6, "r²SCAN-D4": 12.7, "LC-ωPBE-D3(BJ)": 10.5}}, {"form": "[Ta(NH₂OH)(OH)₅]", "spin": "singlet", "shape": "octahedral", "donors": {"amine N of NH₂OH": 1, "OH": 5}, "the_ligands'_movable_protons_are_on": {"O on N": 1}, "free_energy_above_it_with_no_outer_waters_kJ_per_mol": {"ωB97M-V": 14.7, "PBE0-D3(BJ)": 13.9, "r²SCAN-D4": 18.6, "LC-ωPBE-D3(BJ)": 12.9}}], "B3LYP-D4_harmonic_wavenumbers_cm⁻¹": "85 100 140 151 158 170 189 196 216 238 262 278 287 294 324 416 416 464 498 507 512 533 582 611 632 647 654 708 838 983 1107 1242 1578 1579 3436 3539 3736 3806 3811 3821 3832 3837", "B3LYP-D4_atoms_Å": "Ta 0.000 0.000 0.000; N -2.004 -0.453 0.813; O -1.108 0.125 1.722; H -2.821 0.147 0.661; H -2.284 -1.394 1.109; O 0.355 -1.895 0.380; O 1.489 0.089 -1.334; O -0.871 1.563 -0.793; O -0.948 -1.016 -1.869; O 1.254 0.872 1.257; H 0.133 -2.621 -0.219; H 2.393 -0.144 -1.083; H -1.537 1.587 -1.494; H -1.815 -0.687 -2.158; H -0.362 -0.924 -2.640; H 2.110 1.102 0.866", "forms_compared_with_outer_waters": {"about": "Each is from its own search, and as DFT left it. Their free energies are by ωB97M-V and the learned potential's vibrations, and are unsure by about 10 kJ/mol. ", "forms": [{"form": "[Ta(NH₂O)(OH)₄(H₂O)]", "spin": "singlet", "shape": "pentagonal bipyramidal", "donors": {"amine N of NH₂O": 1, "O on N of NH₂O": 1, "OH": 4, "H₂O": 1}, "free_energy_kJ_per_mol": 0}, {"form": "[Ta(NH₂OH)(OH)₅]", "spin": "singlet", "shape": "octahedral", "donors": {"O on N of NH₂OH": 1, "OH": 5}, "the_ligands'_movable_protons_are_on": {"amine N": 1}, "free_energy_kJ_per_mol": 9}]}, "its_clusters_with_outer_waters": [{"hydrogen_bonds_given_to_the_outer_waters": 6, "hydrogen_bonds_taken_from_them": 6, "ωB97M-V_charge_on_them_e": -0.03, "B3LYP-D4_bonds_to_the_centre_Å": {"O on N of NH₂O": [2.034], "amine N of NH₂O": [2.198], "OH": [1.943, 1.993, 1.996, 2.036], "H₂O": [2.265]}, "ωB97M-V_chemical_potential_less_that_with_no_outer_waters_kJ_per_mol": -9.8}], "the_first_cluster's_B3LYP-D4_atoms_Å": "Ta 0.000 0.000 0.000; N -1.818 -0.717 1.007; O -0.950 0.047 1.798; H -2.734 -0.271 0.912; H -1.901 -1.687 1.335; O 0.667 -1.807 0.253; O 1.346 0.468 -1.455; O -1.194 1.483 -0.598; O -0.973 -0.968 -1.802; O 1.328 0.889 1.192; H 0.366 -2.701 -0.042; H 2.230 0.745 -1.142; H -1.042 1.856 -1.479; H -1.206 -0.352 -2.561; H -0.526 -1.750 -2.223; H 2.217 1.039 0.821; O 1.846 -0.243 3.634; H 1.651 0.168 2.755; H 2.772 -0.019 3.807; O -1.580 0.641 -3.818; H -0.782 1.231 -3.825; H -1.558 0.167 -4.663; O 0.643 2.143 -3.449; H 1.322 2.096 -4.139; H 0.964 1.543 -2.722; O -2.412 -3.765 0.654; H -2.870 -3.236 -0.031; H -1.552 -3.999 0.250; O -3.519 -1.934 -1.248; H -3.894 -2.331 -2.049; H -2.614 -1.641 -1.504; O 3.337 -2.135 -0.382; H 2.419 -1.967 -0.057; H 3.235 -2.039 -1.353; O 3.830 0.638 -0.115; H 4.668 0.970 -0.471; H 3.869 -0.344 -0.177; O 2.750 -4.868 -0.036; H 3.217 -5.411 -0.688; H 3.084 -3.951 -0.178; O -3.969 0.957 -1.024; H -3.024 1.182 -0.880; H -3.961 -0.015 -1.130; O 2.420 -1.505 -2.970; H 2.875 -1.133 -3.739; H 1.983 -0.739 -2.508; O 0.090 -4.330 -0.613; H 1.004 -4.644 -0.413; H 0.119 -4.044 -1.553; O 0.226 -3.041 -3.039; H -0.122 -3.248 -3.919; H 1.091 -2.574 -3.176"}], "run_times": ["a search by a learned potential (OrbMol-v2, with a cheap continuum), with single points by B3LYP-D4 in C-PCM water in PySCF, 4 runs (3 to 19 atoms): 18 to 207 s each on 8 vCPUs (AMD EPYC, Intel Xeon).", "relaxation of the likeliest forms by B3LYP-D4 in C-PCM water, in PySCF, 4 runs (13 to 19 atoms): 71 to 431 s each on 8 vCPUs (AMD EPYC).", "a search by a learned potential (OrbMol-v2, with a cheap continuum), with single points and forces by B3LYP-D4 in C-PCM water in PySCF, 3 runs (19 to 20 atoms): 181 to 530 s each on 8 vCPUs (AMD EPYC).", "relaxation of the likeliest forms by B3LYP-D4 in C-PCM water, in PySCF, 3 runs (3 to 11 atoms): 17 to 43 s each on 4 vCPUs (AMD EPYC, Intel Xeon).", "vibrations by B3LYP-D4 in C-PCM water, in PySCF, 3 runs (3 to 11 atoms): 5 to 230 s each on 4 vCPUs (AMD EPYC, Intel Xeon).", "def2-TZVPD single points in PySCF, in four functionals in SMD water, and in ωB97M-V also in C-PCM and a vacuum, 15 runs (3 to 16 atoms): 11 to 413 s each on 4 vCPUs (AMD EPYC, Intel Xeon).", "vibrations by B3LYP-D4 in C-PCM water, in PySCF, 5 runs (14 to 16 atoms): 143 to 243 s each on 16 vCPUs (AMD EPYC, Intel Xeon).", "a search for forms with more bound waters by a learned potential (OrbMol-v2, with a cheap continuum), with single points by B3LYP-D4 in C-PCM water in PySCF (17 atoms): 41 s on 8 vCPUs (AMD EPYC).", "a search of outer waters by a learned potential (OrbMol-v2, with a cheap continuum), 9 runs (41 to 52 atoms): 557 to 1,056 s each on 32 vCPUs (AMD EPYC, Intel Xeon).", "relaxation with outer waters by B3LYP-D4 in C-PCM water, in PySCF, 15 runs (41 to 52 atoms): 406 to 1,283 s each on 16 vCPUs (AMD EPYC, Intel Xeon).", "a search of outer waters by a learned potential (OrbMol-v2, with a cheap continuum), with a closed-shell stand-in for the centre, 6 runs (50 to 52 atoms): 758 to 1,269 s each on 32 vCPUs (AMD EPYC, Intel Xeon).", "def2-TZVPD single points in PySCF, in three functionals in SMD water, 6 runs (50 to 52 atoms): 920 to 1,212 s each on 16 vCPUs (AMD EPYC, Intel Xeon).", "vibrations with outer waters by B3LYP-D4 in C-PCM water, in PySCF, 9 runs (41 to 52 atoms): 809 to 2,136 s each on 32 vCPUs (AMD EPYC, Intel Xeon).", "def2-TZVPD single points in PySCF, in three functionals in SMD water, 3 runs (41 atoms): 702 to 901 s each on 8 vCPUs (AMD EPYC, Intel Xeon)."]}